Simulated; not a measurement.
{"formula": "C4H16ClI5N8S4", "space_group": "P2_1/c", "property": "orbital make-up of the electronic states", "method": {"name": "r²SCAN+rVV10, with Löwdin's projections of the states", "program": "our DFT code", "known_error": "In our tests on 61 crystals, our DFT code and VASP agreed within 0.05 eV on a centre and 1 point on a share nine times in ten, but another choice of orbitals often changes a share by 10 to 60% of itself, and typically moves a centre by 0.1 eV, or by 0.3 for an early metal's d and 0.7 for a metal's p."}, "notes": ["Our DFT code projects the states on free atoms' orbitals, made orthogonal by Löwdin's method, and our own script averages over energy, so counts and shares are approximate.", "A shell's centre is the mean energy of the middle 80% of its filled states, over all its element's atoms, and its marks are the means around their 10% and 90% points. Its count includes its share of the bonds, so a formally empty shell has one too.", "Energies are from the valence-band top, and states are counted down to −12 eV. A shell may have gaps between its marks, so its centre is a mean and needn't be a level. Weight in a distant band can pull a mark far out, and the centre too.", "The shares of the highest filled and the lowest empty state are means over any states that are degenerate with them. Those within 0.3 eV can differ, since a flatter band nearby can outweigh that state.", "The rest of the states lies in shells that aren't named, such as most elements' outer s, or in no orbital, as between the atoms.", "These states are calculated without spin–orbit coupling, which would split I 5p.", "The remaining notes are on the crystal's structure and ground state.", "In a crystal of molecules, the gap in r²SCAN+rVV10 was typically 35 to 45% narrower than by G₀W₀ in our tests.", "With spin–orbit coupling a gap in r²SCAN+rVV10 is usually too narrow, so it needn't be nearer the real one than the gap without."], "caution": "Some of these results are doubtful; see the notes after them.", "values": {"filled_shells": {"C 2p": {"electrons_per_atom": 1.9, "centre_eV": -7.15, "lower_mark_eV": -10.1, "upper_mark_eV": -5.1}, "H 1s": {"electrons_per_atom": 0.5, "centre_eV": -8.82, "lower_mark_eV": -11.5, "upper_mark_eV": -5.3}, "N 2p": {"electrons_per_atom": 4.0, "centre_eV": -6.75, "lower_mark_eV": -10.8, "upper_mark_eV": -2.1}, "S 3p": {"electrons_per_atom": 3.8, "centre_eV": -4.13, "lower_mark_eV": -7.9, "upper_mark_eV": -1.9}, "I 5p": {"electrons_per_atom": 5.4, "centre_eV": -0.94, "lower_mark_eV": -2.7, "upper_mark_eV": -0.2}, "Cl 3p": {"electrons_per_atom": 5.6, "centre_eV": -1.82, "lower_mark_eV": -2.7, "upper_mark_eV": -1.3}}, "shares_within_0.3_eV_of_the_valence_band_top_percent": {"I 5p": 96, "N 2p": 1, "Cl 3p": 1, "S 3p": 1, "the rest": 1}, "shares_within_0.3_eV_of_the_conduction_band_bottom_percent": {"I 5p": 91, "C 2p": 1, "N 2p": 1, "H 1s": 1, "the rest": 6}, "shares_of_the_highest_filled_state_percent": {"I 5p": 97, "S 3p": 1, "N 2p": 1, "the rest": 1}, "shares_of_the_lowest_empty_state_percent": {"I 5p": 88, "C 2p": 2, "N 2p": 1, "H 1s": 1, "the rest": 7}}, "structure": {"cell": {"a": 9.572, "b": 9.706, "c": 14.01, "beta": 111.41}, "sites": [["C", "4e", 0.2421, 0.0551, 0.7782], ["C", "4e", 0.2469, 0.0649, 0.3436], ["H", "4e", 0.1791, 0.5399, 0.9446], ["H", "4e", 0.184, 0.5473, 0.1426], ["H", "4e", 0.3253, 0.6245, 0.2481], ["H", "4e", 0.3299, 0.6129, 0.9176], ["H", "4e", 0.3149, 0.1336, 0.9242], ["H", "4e", 0.3285, 0.1473, 0.2396], ["H", "4e", 0.3929, 0.5226, 0.4071], ["H", "4e", 0.4093, -0.0067, 0.2981], ["N", "4e", 0.2524, 0.5451, 0.2182], ["N", "4e", 0.2509, 0.5374, 0.9056], ["N", "4e", 0.323, 0.0581, 0.8762], ["N", "4e", 0.3381, 0.0735, 0.2933], ["S", "4e", 0.1094, 0.1931, 0.3348], ["S", "4e", 0.1115, 0.1874, 0.7158], ["I", "2a", 0, 0, 0], ["I", "4e", 0.2783, 0.6623, 0.5715], ["I", "4e", 0.4455, 0.2391, 0.609], ["Cl", "2c", 0, 0, 0.5]], "relaxed_in": "r²SCAN+rVV10", "starting_structure": "a measured one from the Crystallography Open Database"}, "ground_state": {"method": "r²SCAN+rVV10", "program": "our DFT code", "energy_above_hull_meV_per_atom": 88, "magnetic_order": "none"}, "notes_on_the_results": {"notes": ["What a shell has below the lowest energy that is counted, as in the 2s bands of N, O and F, is left out, so its count can be short. That limit may run through a band here, so the marks and centres of C 2p, H 1s and N 2p may depend on it.", "The remaining notes are on the crystal's structure and ground state.", "The ground state's band edges weren't searched for again with spin–orbit coupling, so its gap with that may be too wide."]}, "run_times": {"this_property": ["Our DFT code, r²SCAN+rVV10 single point with density of states (76 atoms, 3×3×3 k-mesh, 180-point k-mesh for the density of states): 6.8 min on 16 vCPUs (Intel Xeon)."]}}